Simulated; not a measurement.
{"formula": "LaMn4Al8", "space_group": "I4/mmm", "property": "magnetic moments under pressure", "method": {"name": "r²SCAN, from cells of slightly less and more volume with the shape and atoms relaxed, at 0 K", "program": "dft", "known_error": "In our tests of r²SCAN on three strongly magnetic metals, the net moment's fall with pressure was within 12% of the measured one in two of them, but three times too small in YFe₂, and in 29 crystals whose d ln m/d ln V was 1 or more, another meta-GGA found no magnetic order in half, and typically differed by a factor of two in the rest."}, "notes": ["The remaining notes are on the crystal's structure and ground state.", "A non-collinear magnetic order, of which none was calculated, may be lower.", "r²SCAN can give a metal moments that are too large, or that the real one lacks, and can choose the wrong order."], "caution": "The crystal's structure or ground state is in some doubt; see the notes after the results.", "structure": {"cell": {"a": 9.047, "c": 5.142}, "sites": [["La", "2a", 0, 0, 0], ["Mn", "8f", 0.25, 0.25, 0.25], ["Al", "8i", 0.3462, 0, 0], ["Al", "8j", 0.2736, 0.5, 0]], "relaxed_in": "r²SCAN", "starting_structure": "a calculated one from the Materials Project"}, "values": {"log_moment_slope_with_log_volume": 1.25, "hydrostatic_bulk_modulus_GPa": 87.5}, "ground_state": {"method": "r²SCAN", "program": "dft", "energy_above_hull_meV_per_atom": 17, "magnetic_order": "antiferromagnetic"}, "notes_on_the_results": {"notes": ["With 2% less and more volume (steps of 0.02 in ln V), and the shape and atoms relaxed, in the same magnetic order, the pressure changes by +1.84 and −1.66 GPa, which is a bulk modulus of 87.5 GPa. Each 1% of volume changes a by 0.30% and c by 0.39%.", "The integral of the spin density's size, which is 1.08 μB per atom, changes by −2.52% when squeezed and by +2.50% when stretched, so d ln m/d ln V is 1.25.", "The remaining notes are on the crystal's structure and ground state.", "Against the structure on which the magnetic orders were first compared, the lowest one's relaxation strains the crystal by up to 1.7% and shifts atoms by up to 0.04 Å."]}, "run_times": {"this_property": ["r²SCAN relaxation in a fixed cell, 5 runs (26 atoms, 250 k-points, spin-polarised): from 19 s to 32 s (both of those: 3 steps) on 16 vCPUs (AMD EPYC), summing to 2.1 min."]}}